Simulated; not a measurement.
{"formula": "SrHfO3", "space_group": "Pnma", "property": "the gap in a hybrid that is tuned to an exact condition in this crystal", "method": {"name": "an optimally tuned hybrid, starting from the crystal as relaxed in r²SCAN", "program": "Our DFT code; Quantum ESPRESSO 7.5 and the patched development version 8.0dev_s227 for the tuning; Wannier90 4.0.3", "run_in": "an optimally tuned hybrid with spin–orbit coupling", "in_general": "It is a PBE-based variant of Wing et al.'s hybrid (arXiv:2012.03278). Exact exchange has a share 1/ε∞ at long range. At short range it is tuned until removing an electron from a valence Wannier function costs its level's depth. Elements beyond Ni bring spin–orbit coupling. On 16 simple solids' measured cells, ours missed measured gaps by 0.13 eV on average, 0.4 at worst, allowing for omitted zero-point motion. Quantum ESPRESSO gives the energies, Wannier90 the function, pydefect the images' term and our DFT code the bands. Our own scripts find the share and the function's level and spread, and take spin–orbit coupling and off-mesh edges from a simpler hybrid.", "caveats": ["With r²SCAN's permittivity in place of a hybrid's, this version's gaps lay 0.1 eV under the published method's on average in 16 solids, and 0.3 eV under at most."]}, "notes": ["The crystal as relaxed in r²SCAN was calculated, with no atom moved, in a hybrid based on PBE whose share of exact exchange changes smoothly with the distance between electrons, from one value to another, and is half-way at 1.3 Å. That distance, set by a range parameter of 0.2 per bohr, is held fixed. Quantum ESPRESSO and Wannier90 tuned the share, and our DFT code gave the bands.", "The share at short range was tuned on a Wannier function of the topmost isolated valence bands (9 per formula unit), the one whose mean level was highest in a first trial. Its centre is at O, and its spread is 1.21 Å².", "None of the solids behind this hybrid's stated error has an element beyond Ba, so its error here may be larger.", "This is the gap of a rigid lattice. Zero-point motion narrows MgO's by 0.5 eV and LiF's by 1.2 (Miglio et al., arXiv:2011.12765; Engel et al., arXiv:2205.04265)."], "values": {"band_gap_by_the_optimally_tuned_hybrid_in_eV": 6.59, "excess_of_the_least_direct_gap_over_the_band_gap_by_the_optimally_tuned_hybrid_in_eV": 0, "tuned_share_of_exact_exchange_at_short_range_in_%": 27.3, "spread_of_the_Wannier_function_that_it's_tuned_on_in_Å²": 1.21}, "structure": {"cell": {"a": 5.798, "b": 8.164, "c": 5.768}, "sites": [["Sr", "4c", 0.0264, 0.25, 0.4943], ["Hf", "4a", 0, 0, 0], ["O", "4c", 0.4849, 0.25, 0.5694], ["O", "8d", 0.2176, 0.5365, 0.7175]], "relaxed_in": "r²SCAN", "starting_structure": "a calculated one from the Materials Project"}, "notes_on_the_results": {"notes": ["At long range the share is 24.5%, the inverse of the electronic permittivity, which by perturbation theory in r²SCAN is 4.08, the mean of the principal values 4.07, 4.07 and 4.10.", "In exact theory, taking an electron out of the highest filled level costs just that level's depth. A solid's bands are too spread out to show whether a hybrid obeys this, so it is asked of the function. In a cell of 40 atoms, with 0.62 eV added for the hole's periodic images, taking the electron out cost 0.05 eV more than the depth at a share of 26%, and 0.11 eV less than the depth at a share of 30%. A straight line through those gives the tuned share, 27.3%. An error of a tenth in the images' term would move that by 1.5 points.", "Band gap in the tuned hybrid, with spin–orbit coupling: 6.59 eV, direct, at Γ. Without the coupling the band gap is 6.71 eV."]}, "run_times": {"this_calculation": ["Our DFT code, r²SCAN DFPT permittivity and Born charges with their ground state (20 atoms, 36 k-points, further k-points of its own for the field's response): 71 s on 4 vCPUs (AMD EPYC).", "pydefect, image-charge correction: 2 s on 4 vCPUs (AMD EPYC).", "Our DFT code, PBE-based global hybrid single point with band energies (20 atoms, 24 k-points, bands at 5 k-points): 2.0 min on 16 vCPUs (Intel Xeon).", "Our DFT code, range-separated hybrid single point (20 atoms, 24 k-points): 74 s on 16 vCPUs (AMD EPYC).", "Our DFT code, PBE-based global hybrid+SOC single point (20 atoms, 24 k-points): 8.3 min on 16 vCPUs (AMD EPYC)."]}}